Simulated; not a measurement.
{"what": "the Zn 2p, Ga 2p and O 1s XPS lines at a defect", "defect": "a vacancy of O", "place": "2.2 Å into the amorphous InGaZnO₄ from interface 2, amorphous InGaZnO₄ over amorphous SiO₂", "stack": "amorphous SiO₂ on amorphous InGaZnO₄", "series": ["XPS lines: the O vacancy in a stack of amorphous SiO₂ on amorphous InGaZnO₄, by its depth at interface 2, amorphous InGaZnO₄ over amorphous SiO₂"], "model": "The clean cell has 245 atoms and is 11.0 × 11.0 Å in the plane. It repeats 14 Å of amorphous InGaZnO₄ and 12 Å of amorphous SiO₂, with no vacuum. The periodic stack has 14 Å of amorphous InGaZnO₄ and 12 Å of amorphous SiO₂, with two abrupt interfaces and no hydrogen. Both glasses were melted and quenched together, with walls to keep their cations from mixing, on the learned potential NEP89, and then annealed on the learned potential PET-MAD, while a restraint kept the layers from polarising along the normal. This one was chosen from 8 that r²SCAN relaxed, by their energies, gaps, built-in fields and odd coordinations. r²SCAN aged it by keeping whichever of 644 local disturbances lowered it, and relaxed its atoms and its period at a fixed area. The disorder of so small a cell leaves a built-in field of about 0.6 V/nm in the amorphous SiO₂, in r²SCAN. It is one model of many possible local structures.", "method": "XPS binding energies by ΔSCF in VASP 6.6.1, with plane waves to 420 eV and PAW potentials, in the screened hybrid HSE06, the meta-GGA r²SCAN and the GGA PBEsol, each self-consistent. A binding energy is the total energy with one core electron taken from one atom, less the ground state's, with the atoms held. The valence electrons relax about the hole. The hole is spherical and has no spin, and the other core electrons are frozen, so there are no multiplets, spin–orbit splittings, satellites or widths. The structures were relaxed beforehand in our DFT code's HSE06. The runs have the one k-point (¼, ¼, ¼). The electron leaves the cell, and the hole's periodic images are removed by this study's own solution of Komsa and Pasquarello's model, with the layers' calculated optical permittivities. That leaves a lone hole at its nearest interface, with the thick layer on each side going on for ever, and with any layer of under 8.5 Å between them as it is. No layer has free carriers. The defect has the lowest form that a search found near its site, from starts that were built by rule or proposed by learned potentials. It's named as it was built, and its bonds show what it became. Only a few of the added and near atoms have a hole. Most near ones were picked for a bond to an added atom or for the largest change of their potential in our DFT code, so they aren't typical. Each charge has the spin that a search for lower electronic states found in our DFT code, and keeps it with the hole. Of the charges that stayed at the defect, those given are up to three that HSE06 has lowest as the Fermi level crosses the upper half of the gap of amorphous InGaZnO₄, with the one at its top, and the neutral one of a bare O vacancy. None under −4 was tried, and those over +4 only for some impurities and added protons. The defect's own images are removed by that model too, with static permittivities, and its cell is lined up with the clean stack at the far atoms. The PAW files are Ga_d, In_d, O, Si_GW and Zn. VASP's warning from BRMIX comes once, as a charged cell's run starts from neutral atoms' densities, and is harmless there. Where mixing didn't settle, a run went on by direct minimisation, and any error from FEXCP is that first try's.", "known_errors": "Against measurements, this study's HSE06 values (r²SCAN's at metals) were off on average by 0.32 eV (28.4%) in 55 shifts of atoms at interfaces or defects (with the right sign in 50 of the 51 of 0.3 eV or more), 0.33 eV (12.1%) in 16 shifts between layers (with the right sign in 16 of the 16 of 0.3 eV or more) and 0.42 eV (42% of a typical shift of 1 eV) in 38 lines counted from another element's or from a metal's Fermi level. Our marks are 25% with nine right signs in ten for each of the first two groups, and 0.5 eV for the third. By those, the first misses. Without GeO₂'s values, whose miss led us to change Ge's PAW file, the first group was 0.29 eV (26.6%) off, and the first misses. 49 more measured values have no calculated one. A measured peak's assignment to a bonding is itself often inferred, and some were measured on another shell, as Ga's and Ge's 3d. Of the shifts in the first two groups, Ga's 6 were 0.39 eV (55%) off, too small; O's 12 were 0.50 eV (32.1%) off. As a test of the frozen core, HSE06's shifts between gas molecules were set against all-electron ΔSCF in PySCF: Zn 2p was, on average over 2 shifts, 0.07 eV (5%) too small; Ga 2p was, on average over 2 shifts, 0.08 eV (5%) too large; O 1s was, on average over 15 shifts, 0.02 eV (1%) off. In r²SCAN, a cell of twice the area moved six shifts in three clean stacks by up to 0.04 eV (4% of a shift of 1 eV), and a 4 × 4 mesh of k-points by up to 0.01. A shift between two layers includes this model's interface dipole. Its error can only be judged from the band offsets, which have the functional's own error too. In our DFT code's HSE06 its barrier for holes from amorphous InGaZnO₄ into amorphous SiO₂, as a mean over its interfaces, is 0.81 eV (51%) under one laboratory's measurement. Over this study's defects the size checks average 0.02, 0.03 and 0.07 eV at charges 0, ±1 and ±2 (about 9, 3 and 6% of the initial-state changes), though far-reaching forms have none. At ±3 and ±4, where few have one, the correction for the defect's images averages 0.4 eV (25%). No higher charge has one, so those are the least sure. ", "notes": ["With the defect in charge +2, the defect has rebonded, and left the site at which it was built; 25 bonds beyond the defect's own atoms have formed or broken, so the changes include a rearrangement of the stack; the far atoms' levels scatter by up to 0.21 eV about the model of its charge (21% of a shift of 1 eV), so the correction and line-up that all its values share are less sure."], "conventions": "A shift is positive where the binding energy is higher, and counts from a layer's mean line in the clean stack: Zn 2p, Ga 2p and O 1s from that of the amorphous InGaZnO₄. A mean line is that of the layer's regular inner atoms, with their mean initial state and the mean screening of up to three of them. A shift's initial-state part is that of the core's Kohn–Sham level in the ground state, and its final-state part is the rest, which comes from how the hole is screened. Each binding energy is calculated as a difference from the same line in a gas, and put on an absolute scale by the measured Zn 2p₃/₂ at 1029.1 eV in Zn (as given in J. Chem. Phys., 68, 696, 1978) and O 1s at 539.9 eV in H₂O (as given in Huang, J. Chem. Theory Comput., 20, 7990, 2024). A shift uses no measured value. The valence edge of amorphous InGaZnO₄ is its bulk's, at the layer's middle in the clean stack, in each functional's own bands, and a crystal's includes spin–orbit coupling. Its distance from this cell's last filled level is our DFT code's, with r²SCAN's for PBEsol. A measurement from the Fermi level is higher by that level's height over the edge. An IAO charge is an atom's charge in our DFT code's intrinsic atomic orbitals, in HSE06, without the hole. Atoms keep their numbers in the clean stack. A depth counts from the plane that divides two layers, which an interface's own atoms can lie on either side of. Interface 1 is amorphous InGaZnO₄ under amorphous SiO₂. Interface 2 is amorphous InGaZnO₄ over amorphous SiO₂. Added atoms follow the last. A change is an atom's binding energy with the defect, less its own in the clean stack. Places in Å count from the defect's centre, with z across the layers. In the model of the images the defect is three Gaussian charges of either sign, at that centre and 4 Å above and below it, which add up to its own and are fitted to the far atoms' levels. A size check is what a cell of twice the area, relaxed again, would add to a line's initial-state part, going by the potential at that atom in our DFT code's HSE06. The values don't include it.", "mean_lines_of_the_clean_stack": [{"line": "Ga 2p", "layer": "amorphous InGaZnO₄", "inner_atoms": 13, "of_which_a_hole_counts_in_the_mean": 3, "shift_eV": "the zero", "Ga 2p binding energy from the valence edge of amorphous InGaZnO₄, less that of gaseous GaCl₃ from the vacuum, eV": {"HSE06": -11.17, "r²SCAN": -10.38, "PBEsol": -10.08}, "standard_deviation_of_their_initial_state_shifts_in_PBEsol_eV": 0.16, "slope_of_the_layer's_initial_state_shifts_along_z_in_PBEsol_eV_per_nm": -0.1, "part of the line that is screening by the other layers, in the continuum model, eV": 0.05}, {"line": "Zn 2p", "layer": "amorphous InGaZnO₄", "inner_atoms": 12, "of_which_a_hole_counts_in_the_mean": 3, "shift_eV": "the zero", "Zn 2p₃/₂ binding energy from the valence edge of amorphous InGaZnO₄, eV": {"HSE06": 1019.2, "r²SCAN": 1019.91, "PBEsol": 1020.07}, "standard_deviation_of_their_initial_state_shifts_in_PBEsol_eV": 0.22, "slope_of_the_layer's_initial_state_shifts_along_z_in_PBEsol_eV_per_nm": -0.1, "part of the line that is screening by the other layers, in the continuum model, eV": 0.05}, {"line": "O 1s", "layer": "amorphous InGaZnO₄", "inner_atoms": 48, "of_which_a_hole_counts_in_the_mean": 3, "shift_eV": "the zero", "O 1s binding energy from the valence edge of amorphous InGaZnO₄, eV": {"HSE06": 527.8, "r²SCAN": 528.65, "PBEsol": 529.04}, "standard_deviation_of_their_initial_state_shifts_in_PBEsol_eV": 0.29, "slope_of_the_layer's_initial_state_shifts_along_z_in_PBEsol_eV_per_nm": -0.1, "part of the line that is screening by the other layers, in the continuum model, eV": 0.04}, {"line": "O 1s", "layer": "amorphous SiO₂", "inner_atoms": 37, "of_which_a_hole_counts_in_the_mean": 3, "shift_eV": {"HSE06": 1.6, "r²SCAN": 1.64, "PBEsol": 1.53}, "O 1s binding energy from the valence edge of amorphous InGaZnO₄, eV": {"HSE06": 529.41, "r²SCAN": 530.29, "PBEsol": 530.57}, "standard_deviation_of_their_initial_state_shifts_in_PBEsol_eV": 0.22, "slope_of_the_layer's_initial_state_shifts_along_z_in_PBEsol_eV_per_nm": 0.53, "part of the line that is screening by the other layers, in the continuum model, eV": -0.09}], "the_same_atoms_in_the_clean_stack": [{"atom": "Zn43", "place": "0.6 Å into the amorphous InGaZnO₄ from interface 2", "bonds_angstrom": {"O211": 1.852, "O138": 1.913, "O134": 1.928, "O87": 2.151}, "iao_charge": 1.53, "Zn 2p shift, eV": {"HSE06": -0.13, "r²SCAN": -0.14, "PBEsol": -0.09}, "parts_of_PBEsol's_shift_eV": {"initial_state": -0.3, "final_state": 0.21}}, {"atom": "Ga15", "place": "2.9 Å into the amorphous InGaZnO₄ from interface 2", "bonds_angstrom": {"O134": 1.816, "O218": 1.825, "O95": 1.89, "O227": 1.902}, "iao_charge": 1.02, "Ga 2p shift, eV": {"HSE06": -0.04, "r²SCAN": -0.04, "PBEsol": -0.03}, "parts_of_PBEsol's_shift_eV": {"initial_state": -0.04, "final_state": 0.01}}, {"atom": "O75", "place": "1.0 Å into the amorphous InGaZnO₄ from interface 2", "bonds_angstrom": {"Zn42": 1.963, "In23": 2.004, "In21": 2.023}, "bond_angles_degrees": [101, 118, 129], "iao_charge": -0.99, "O 1s shift, eV": {"HSE06": -0.12, "r²SCAN": -0.12, "PBEsol": -0.12}, "parts_of_PBEsol's_shift_eV": {"initial_state": -0.29, "final_state": 0.17}}, {"atom": "O227", "place": "4.5 Å into the amorphous InGaZnO₄ from interface 2", "bonds_angstrom": {"Ga15": 1.902, "Zn55": 2.085, "Zn46": 2.093, "In40": 2.176}, "iao_charge": -1.03, "O 1s shift, eV": {"HSE06": 0.43, "r²SCAN": 0.42, "PBEsol": 0.4}, "parts_of_PBEsol's_shift_eV": {"initial_state": 0.39, "final_state": 0.01}}], "with_the_defect": [{"charge": "+2", "net_spin_moment_mu_B": 0, "Fermi levels at which our DFT code's HSE06 has it lowest of the charges that stayed at the defect, in eV over the valence edge of amorphous InGaZnO₄ where that layer comes nearest, in a gap of 2.62 eV": [0.0, 2.58], "place": "2.2 Å into the amorphous InGaZnO₄ from interface 2", "new_bonds_angstrom": {"Ga15–O75": 1.97, "Zn42–O124": 2.19, "Zn43–O218": 2.07, "Zn43–O232": 2.08, "Zn44–O225": 2.09, "Zn46–O73": 1.99, "Zn46–O78": 2.16, "Zn46–O221": 2.08, "Zn51–O213": 2.02, "Zn55–O189": 2.16, "Zn58–O70": 2.26, "Zn58–O83": 2.11, "Zn58–O188": 2.05}, "broken_bonds_angstrom": {"Ga4–O79": 2.81, "Ga9–O221": 2.69, "Ga17–O181": 2.6, "In24–O114": 2.83, "In27–O232": 3.83, "In31–O237": 3.36, "Zn42–O75": 2.7, "Zn43–O87": 2.92, "Zn45–O225": 3.74, "Zn46–O69": 2.47, "Zn46–O227": 3.72, "Zn46–O242": 2.88, "Zn50–O78": 3.29, "Zn51–O106": 3.07, "Zn55–O95": 2.98, "Zn58–O73": 3.03, "Zn58–O192": 4.15}, "atoms_with_a_hole": [{"atom": "Zn43", "which": "2.0 Å from the defect's centre", "place": "1.1 Å into the amorphous InGaZnO₄ from interface 2", "bonds_angstrom": {"O211": 1.876, "O138": 1.978, "O218": 2.073, "O232": 2.083}, "iao_charge": 1.53, "Zn 2p shift, eV": {"HSE06": 0.29, "r²SCAN": 0.25, "PBEsol": 0.23}, "parts_of_PBEsol's_shift_eV": {"initial_state": 0.11, "final_state": 0.12}, "change_eV": {"HSE06": 0.42, "r²SCAN": 0.39, "PBEsol": 0.33}, "parts_of_PBEsol's_change_eV": {"initial_state": 0.42, "final_state": -0.09}}, {"atom": "Ga15", "which": "2.0 Å from the defect's centre", "place": "2.4 Å into the amorphous InGaZnO₄ from interface 2", "bonds_angstrom": {"O95": 1.836, "O227": 1.853, "O218": 1.903, "O75": 1.967}, "iao_charge": 1.01, "Ga 2p shift, eV": {"HSE06": 0.57, "r²SCAN": 0.52, "PBEsol": 0.5}, "parts_of_PBEsol's_shift_eV": {"initial_state": 0.54, "final_state": -0.04}, "change_eV": {"HSE06": 0.61, "r²SCAN": 0.56, "PBEsol": 0.52}, "parts_of_PBEsol's_change_eV": {"initial_state": 0.58, "final_state": -0.06}}, {"atom": "O75", "which": "2.4 Å from the defect's centre", "place": "1.4 Å into the amorphous InGaZnO₄ from interface 2", "bonds_angstrom": {"Ga15": 1.967, "In21": 2.103, "In23": 2.114}, "bond_angles_degrees": [107, 125, 127], "iao_charge": -0.84, "O 1s shift, eV": {"HSE06": 0.71, "r²SCAN": 0.67, "PBEsol": 0.59}, "parts_of_PBEsol's_shift_eV": {"initial_state": 0.63, "final_state": -0.04}, "change_eV": {"HSE06": 0.83, "r²SCAN": 0.79, "PBEsol": 0.71}, "parts_of_PBEsol's_change_eV": {"initial_state": 0.92, "final_state": -0.21}}, {"atom": "O227", "which": "2.8 Å from the defect's centre", "place": "4.1 Å into the amorphous InGaZnO₄ from interface 2", "bonds_angstrom": {"Ga15": 1.853, "Zn55": 1.915, "In40": 2.119}, "bond_angles_degrees": [99, 116, 140], "iao_charge": -0.95, "O 1s shift, eV": {"HSE06": 0.44, "r²SCAN": 0.41, "PBEsol": 0.37}, "parts_of_PBEsol's_shift_eV": {"initial_state": 0.3, "final_state": 0.07}, "change_eV": {"HSE06": 0.0, "r²SCAN": -0.01, "PBEsol": -0.02}, "parts_of_PBEsol's_change_eV": {"initial_state": -0.09, "final_state": 0.07}}], "near_atoms_angstrom": {"Zn43": [0.5, -1.53, -1.12], "Ga15": [1.75, 1.04], "O218": [1.92, -0.86, 0.23], "Zn44": [-1.44, -0.98, 1.53], "O232": [-0.35, -2.28], "O75": [0.55, 2.23, -0.81], "O138": [0.43, -0.24, -2.62], "O227": [1.26, 1.54, 1.91], "O87": [-2.37, -1.27, -1.64], "O133": [-3.09, 0.99], "In33": [1.35, -2.3, 1.95], "In21": [-0.23, 1.91, -2.74], "O228": [-2.11, 1.31, -2.28], "O192": [-1.01, 3.31], "O88": [-1.89, 2.44, 1.73], "In40": [-0.46, 1.65, 3.16], "O95": [3.33, 1.72, -0.44]}, "PBEsol's initial-state changes of the near atoms' lines, with no hole, eV": {"Zn43 2p": 0.42, "Ga15 2p": 0.58, "O218 1s": 0.76, "Zn44 2p": 0.57, "O232 1s": 0.46, "O75 1s": 0.92, "O138 1s": 0.34, "O227 1s": -0.09, "O87 1s": -0.5, "O133 1s": 0.2, "In33 3d": 0.77, "In21 3d": 0.6, "O228 1s": 0.17, "O192 1s": 0.63, "O88 1s": 0.22, "In40 3d": 0.25, "O95 1s": -0.31}}, {"charge": "0", "net_spin_moment_mu_B": 0, "Fermi levels at which our DFT code's HSE06 has it lowest of the charges that stayed at the defect, in eV over the valence edge of amorphous InGaZnO₄ where that layer comes nearest, in a gap of 2.62 eV": [2.58, 2.62], "place": "2.2 Å into the amorphous InGaZnO₄ from interface 2", "new_bonds_angstrom": {"Ga15–Zn43": 2.78, "Ga15–Zn44": 2.74, "Zn43–Zn44": 2.59}, "atoms_with_a_hole": [{"atom": "Zn43", "which": "1.7 Å from the defect's centre", "place": "0.8 Å into the amorphous InGaZnO₄ from interface 2", "bonds_angstrom": {"O211": 1.863, "O138": 1.907, "O87": 2.252, "Zn44": 2.59, "Ga15": 2.785}, "iao_charge": 1.37, "Zn 2p shift, eV": {"HSE06": 0.27, "r²SCAN": 0.25, "PBEsol": 0.27}, "parts_of_PBEsol's_shift_eV": {"initial_state": 0.76, "final_state": -0.49}, "change_eV": {"HSE06": 0.4, "r²SCAN": 0.39, "PBEsol": 0.36}, "parts_of_PBEsol's_change_eV": {"initial_state": 1.07, "final_state": -0.71}, "size_check_eV": -0.02}, {"atom": "Ga15", "which": "1.6 Å from the defect's centre", "place": "2.8 Å into the amorphous InGaZnO₄ from interface 2", "bonds_angstrom": {"O218": 1.846, "O227": 1.923, "O95": 1.938, "Zn44": 2.738, "Zn43": 2.785}, "iao_charge": 0.4, "Ga 2p shift, eV": {"HSE06": -0.01, "r²SCAN": -0.03, "PBEsol": 0.02}, "parts_of_PBEsol's_shift_eV": {"initial_state": 0.58, "final_state": -0.56}, "change_eV": {"HSE06": 0.02, "r²SCAN": 0.01, "PBEsol": 0.05}, "parts_of_PBEsol's_change_eV": {"initial_state": 0.62, "final_state": -0.57}, "size_check_eV": -0.03}, {"atom": "O75", "which": "3.0 Å from the defect's centre", "place": "1.0 Å into the amorphous InGaZnO₄ from interface 2", "bonds_angstrom": {"Zn42": 1.978, "In23": 2.013, "In21": 2.033}, "bond_angles_degrees": [99, 117, 126], "iao_charge": -0.99, "O 1s shift, eV": {"HSE06": -0.06, "r²SCAN": -0.07, "PBEsol": -0.07}, "parts_of_PBEsol's_shift_eV": {"initial_state": -0.17, "final_state": 0.1}, "change_eV": {"HSE06": 0.06, "r²SCAN": 0.05, "PBEsol": 0.05}, "parts_of_PBEsol's_change_eV": {"initial_state": 0.12, "final_state": -0.07}, "size_check_eV": 0.0}, {"atom": "O227", "which": "2.8 Å from the defect's centre", "place": "4.4 Å into the amorphous InGaZnO₄ from interface 2", "bonds_angstrom": {"Ga15": 1.923, "Zn55": 2.09, "Zn46": 2.12, "In40": 2.167}, "iao_charge": -1.02, "O 1s shift, eV": {"HSE06": 0.31, "r²SCAN": 0.3, "PBEsol": 0.3}, "parts_of_PBEsol's_shift_eV": {"initial_state": 0.48, "final_state": -0.18}, "change_eV": {"HSE06": -0.13, "r²SCAN": -0.12, "PBEsol": -0.1}, "parts_of_PBEsol's_change_eV": {"initial_state": 0.09, "final_state": -0.19}, "size_check_eV": -0.02}], "near_atoms_angstrom": {"Ga15": [1.45, 0.3], "Zn44": [-1.06, -0.73, 0.99], "Zn43": [-0.05, -0.97, -1.39], "O227": [1.21, 1.23, 2.25], "O218": [2.36, -1.23, 1.09], "O75": [0.44, 2.76, -1.15], "O138": [0.16, -0.05, -3.04], "O232": [-2.32, 1.97], "O87": [-2.26, -1.3, -1.72], "O133": [-2.95, -0.39, 1.02], "O211": [0.69, -2.65, -1.66], "O95": [2.9, 1.44, 0.0], "O228": [-2.14, 1.34, -2.19], "O88": [-2.05, 2.38, 1.7], "In21": [2.07, -2.9], "In40": [-0.69, 1.7, 3.19], "Zn42": [2.37, 2.57, -1.57]}, "PBEsol's initial-state changes of the near atoms' lines, with no hole, eV": {"Ga15 2p": 0.62, "Zn44 2p": 0.93, "Zn43 2p": 1.07, "O227 1s": 0.09, "O218 1s": 0.04, "O75 1s": 0.12, "O138 1s": 0.15, "O232 1s": 0.06, "O87 1s": 0.01, "O133 1s": 0.14, "O211 1s": 0.12, "O95 1s": -0.02, "O228 1s": 0.02, "O88 1s": 0.01, "In21 3d": 0.09, "In40 3d": -0.05, "Zn42 2p": 0.07}}], "agreement_of_the_functionals_on_the_changes": {"margin": 0.1, "all methods": {"on_each_atom's_sign": {"agree": 4, "disagree": 0, "too_close_to_tell": 4}, "on_each_pair's_order": {"agree": 23, "disagree": 0, "too_close_to_tell": 5}}, "r²SCAN against HSE06": {"on_each_atom's_sign": {"agree": 5, "disagree": 0, "too_close_to_tell": 3}, "on_each_pair's_order": {"agree": 24, "disagree": 0, "too_close_to_tell": 4}, "mean_difference": -0.0187, "mean_absolute_difference_as_percent_of_the_mean_size": 6.9, "mean_absolute_difference_in_changes_between_atoms_as_percent_of_their_mean_size": 5.6}, "PBEsol against HSE06": {"on_each_atom's_sign": {"agree": 4, "disagree": 0, "too_close_to_tell": 4}, "on_each_pair's_order": {"agree": 23, "disagree": 0, "too_close_to_tell": 5}, "mean_difference": -0.0387, "mean_absolute_difference_as_percent_of_the_mean_size": 17.4, "mean_absolute_difference_in_changes_between_atoms_as_percent_of_their_mean_size": 16.9}}, "median minutes for one hole on 32 CPUs, with each functional starting from the last one's orbitals": {"PBEsol": 7.0, "r²SCAN": 6.2, "HSE06": 64.9}, "run_times": ["single points of the ground state in VASP, in PBEsol, then r²SCAN, then HSE06, 3 runs (244 to 245 atoms): 4,355 to 5,564 s each on 32 vCPUs (Intel Xeon).", "single points with a core hole in VASP, in PBEsol, then r²SCAN, then HSE06, 24 runs (244 to 245 atoms): 2,854 to 8,975 s each on 32 vCPUs (AMD EPYC, Intel Xeon)."]}